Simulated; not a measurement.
{"formula": "Mg5HgBr12", "space_group": "C2/m", "property": "orbital make-up of the electronic states", "method": {"name": "r²SCAN+rVV10, with Löwdin's projections of the states", "program": "our DFT code", "known_error": "In our tests on 61 crystals, our DFT code and VASP agreed within 0.05 eV on a centre and 1 point on a share nine times in ten, but another choice of orbitals often changes a share by 10 to 60% of itself, and typically moves a centre by 0.1 eV, or by 0.3 for an early metal's d and 0.7 for a metal's p."}, "notes": ["Our DFT code projects the states on free atoms' orbitals, made orthogonal by Löwdin's method, and our own script averages over energy, so counts and shares are approximate.", "A shell's centre is the mean energy of the middle 80% of its filled states, over all its element's atoms, and its marks are the means around their 10% and 90% points. Its count includes its share of the bonds, so a formally empty shell has one too.", "Energies are from the valence-band top, and states are counted down to −17 eV. A shell may have gaps between its marks, so its centre is a mean and needn't be a level. Weight in a distant band can pull a mark far out, and the centre too.", "The shares of the highest filled and the lowest empty state are means over any states that are degenerate with them. Those within 0.3 eV can differ, since a flatter band nearby can outweigh that state.", "These states are calculated without spin–orbit coupling, which would split Br 4p and Hg 5d.", "The remaining notes are on the crystal's structure and ground state.", "The gap of a halide in r²SCAN+rVV10 is typically 25 to 35% too narrow, by our tests."], "caution": "Some of these results are doubtful; see the notes after them.", "structure": {"cell": {"a": 6.692, "b": 11.592, "c": 12.761, "beta": 79.93}, "sites": [["Mg", "2a", 0, 0, 0], ["Mg", "4g", 0, 0.3333, 0], ["Mg", "4h", 0, 0.1667, 0.5], ["Hg", "2d", 0, 0.5, 0.5], ["Br", "4i", 0.1094, 0, 0.6233], ["Br", "4i", 0.2942, 0, 0.1184], ["Br", "8j", 0.2063, 0.1665, 0.8817], ["Br", "8j", 0.1337, 0.3252, 0.6233]], "relaxed_in": "r²SCAN+rVV10", "starting_structure": "a calculated one from the Alexandria database"}, "values": {"filled_shells": {"Hg 5d": {"electrons_per_atom": 10.0, "centre_eV": -5.46, "lower_mark_eV": -5.6, "upper_mark_eV": -4.1}, "Br 4p": {"electrons_per_atom": 5.7, "centre_eV": -1.68, "lower_mark_eV": -3.3, "upper_mark_eV": -0.5}}, "shares_within_0.3_eV_of_the_valence_band_top_percent": {"Br 4p": 91, "Hg 5d": 8, "the rest": 1}, "shares_within_0.3_eV_of_the_conduction_band_bottom_percent": {"Br 4p": 40, "the rest": 60}, "shares_of_the_highest_filled_state_percent": {"Br 4p": 91, "Hg 5d": 8, "the rest": 1}, "shares_of_the_lowest_empty_state_percent": {"Br 4p": 37, "the rest": 63}}, "ground_state": {"method": "r²SCAN+rVV10", "program": "our DFT code", "energy_above_hull_meV_per_atom": 10, "magnetic_order": "none"}, "notes_on_the_results": {"notes": ["The rest of the states lies in shells that aren't named, such as most elements' outer s, or in no orbital, as between the atoms. At the conduction-band bottom it is so large that the named shells are a poor description. Most metals' empty p shells aren't projected on, so their neighbours' counts and shares take in part of that weight."]}, "run_times": {"this_property": ["Our DFT code, r²SCAN+rVV10 single point with density of states (18 atoms, 75 k-points, 500-point k-mesh for the density of states): 24 s on 16 vCPUs (AMD EPYC)."]}}